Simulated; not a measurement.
{"formula": "Hg3AsS4Br", "space_group": "P6_3mc", "property": "relaxed structure and ground state", "method": {"name": "r²SCANh", "program": "dft", "in_general": "The crystal is relaxed with density functional theory in a plane-wave PAW code, using r²SCANh, a hybrid of r²SCAN with a tenth of exact exchange, with spin. DFT starts from a learned potential's guess (PET-MAD or PET-OMat) where that lies near the starting structure, and from the starting structure too where the guess goes far. A few collinear magnetic orders are tried wherever a moment survives, and the relaxation keeps the starting symmetry unless such an order lowers it. All this is at 0 K, for perfectly ordered crystals, without zero-point energy, spin–orbit coupling, a Hubbard U or long-range dispersion forces. Here r²SCAN relaxes each crystal first and searches its magnetic orders. r²SCANh then relaxes it again on a coarser k-mesh, and its energy is corrected to the usual mesh by the change that r²SCAN shows between the two. That leaves an error of about 2 meV per atom in an insulator, and up to 20 in a metal. Where both functionals give a crystal no moments and a gap of over 0.15 eV, and r²SCAN shows that the coarser mesh displaces its structure, that is corrected in the same way."}, "values": {"volume_Å3_per_atom": 26.01, "density_g_per_cm3": 6.28, "formation_energy_eV_per_atom": -0.305, "band_gap_eV": 2.39, "least_direct_gap_eV": 2.61, "magnetic_order": "none"}, "structure": {"cell": {"a": 7.487, "c": 9.644}, "sites": [["Hg", "6c", 0.4961, 0.5039, 0], ["As", "2a", 0, 0, 0.0131], ["S", "2b", "1/3", "2/3", 0.1314], ["S", "6c", 0.1491, 0.8509, 0.3886], ["Br", "2b", "1/3", "2/3", 0.7167]], "relaxed_in": "r²SCANh", "starting_structure": "a measured one from the Crystallography Open Database", "before_relaxation": {"space_group": "P6_3mc", "cell": {"a": 7.43, "c": 9.364}, "sites": [["Hg", "6c", 0.4954, 0.5046, 0], ["As", "2a", 0, 0, 0.018], ["S", "2b", "1/3", "2/3", 0.137], ["S", "6c", 0.1488, 0.8512, 0.3852], ["Br", "2b", "1/3", "2/3", 0.7216]]}}, "measured": ["Measured at an unlisted temperature: a = 7.430 Å and c = 9.364 Å (Inorganic Chemistry, 2000; COD 4321634). The relaxed volume is 4.6% larger. In the measured cell, the relaxed fractional coordinates put every atom within 0.05 Å of its measured place."], "notes_on_the_results": {"notes": ["Relaxed Hg₃AsS₄Br: space group P6_3mc, 18 atoms in the primitive cell, 26.01 Å³ per atom, 6.28 g/cm³", "Neighbours: Hg has 3 S (1 at 2.46 and 2 at 2.54 Å) and 2 Br at 3.04 and 3.45 Å. As has 3 S at 2.28 Å [AsS₃ trigonal pyramid]. S1 has 3 Hg at 2.46 Å. S2 has 1 As at 2.28 Å and 2 Hg at 2.54 Å. Br has 6 Hg (3 at 3.04 and 3 at 3.45 Å). The shortest Hg–Hg distance is 3.66 Å and Hg–As 3.75 Å.", "The strongest bonds, judged by their lengths, form a three-dimensional network, which would be layers without the Hg–Br bonds of 3.45 Å or more.", "Formation energy: −0.305 eV per atom, from bcc Hg (space group Im-3m; r²SCANh puts this form 12 meV per atom lower than α-Hg), grey As (space group R-3m), orthorhombic S₈ (space group Fddd) and solid Br₂ (space group Cmce).", "Magnetism: no moments.", "r²SCAN had relaxed the crystal to 26.09 Å³ per atom.", "Band gap (r²SCANh): 2.39 eV, indirect, from a point near k = (0.28, 0.17, 0) to a point near k = (0, 0, 0.13). The least direct gap is 2.61 eV, at Γ. On this structure r²SCAN's gap is 1.82 eV, and its least direct gap is 2.03 eV. Here k is in the reciprocal axes of the conventional cell."]}, "run_times": {"this_calculation": ["The learned potential PET-MAD, first guess at the structure, which DFT may not use (18 atoms): 10 s on 4 vCPUs (AMD EPYC).", "r²SCAN single point, 3 runs (18 atoms): from 21 s (18 k-points) to 40 s (100 k-points) on 4 vCPUs, summing to 94 s.", "r²SCAN relaxation (18 atoms, 3×3×3 k-mesh, 7 steps): 44 s on 4 vCPUs (AMD EPYC).", "r²SCAN relaxation (18 atoms, 100 k-points, 2 steps): 11 s on 16 vCPUs (AMD EPYC).", "r²SCANh relaxation (18 atoms, 18 k-points, 5 steps): 84 s on 16 vCPUs (AMD EPYC).", "r²SCAN single point with band energies (18 atoms, 3×3×3 k-mesh, bands at 34 k-points): 18 s on 16 vCPUs (Intel Xeon).", "r²SCAN single point with band energies (18 atoms, 3×3×3 k-mesh, bands at 23 k-points): 49 s on 4 vCPUs (Intel Xeon).", "r²SCANh single point with band energies (18 atoms, 3×3×3 k-mesh, bands at 2 k-points): 1.8 min on 16 vCPUs (Intel Xeon).", "Together these used 71 vCPU-minutes."]}}